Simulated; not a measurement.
{"formula": "La2MgPd4Ge3", "space_group": "P-4m2", "property": "optical response and colour of a metal", "method": {"name": "r²SCAN", "program": "dft", "known_error": "In our tests on 21 metals, its reflectance near 633 nm missed the measured one by 4 percentage points in the median, but by 19 to 28 in copper, TiN and AuAl₂, and in an earlier test by 38 in VN."}, "notes": ["The spectrum is that of independent particles, without local fields or spin–orbit coupling. The free electrons' damping isn't calculated, but taken as 0.1 eV. The transitions between bands are smeared by 0.1 eV, and their lifetimes, which would smooth peaks and dips, are left out.", "A reflectance is a flat surface's at normal incidence, and the colour is that of its mirror reflection in daylight. They and ε are means over polarisations. The film is free-standing and has that mean ε, and the sunlight is AM1.5G. The sphere is far smaller than the wavelength, and a value for a range is a mean over photon energy. The dip is the lowest clear local minimum from 390 to 750 nm, and its place is only rough.", "r²SCAN misplaces the f levels of La, so the transitions from or to them are unreliable.", "The lowest plasmon is taken as the first energy at which ε₁ rises through zero with an ε₂ under 2, or under 5 if that zero is sharp. The strongest peak of energy loss can lie far higher. Over 8 eV ε₁ often grazes zero, so the plasmon can be many eV wide, and another zero could have counted. Its energy hasn't been tested against measurement."], "structure": {"cell": {"a": 4.349, "c": 10.439}, "sites": [["La", "2g", 0, 0.5, 0.2573], ["Mg", "1a", 0, 0, 0], ["Pd", "1c", 0.5, 0.5, 0.5], ["Pd", "1d", 0, 0, 0.5], ["Pd", "2g", 0, 0.5, 0.8654], ["Ge", "1b", 0.5, 0.5, 0], ["Ge", "2g", 0, 0.5, 0.6275]], "relaxed_in": "r²SCAN", "starting_structure": "a calculated one from the Alexandria database"}, "values": {"unscreened_plasma_energy_of_free_electrons_eV": 3.68, "least_unscreened_plasma_energy_over_polarisations_eV": 2.55, "polarisation_of_plasmon_and_onset": "across c", "lowest_plasmon_eV": 12.79, "interband_onset_eV": null, "reflectance_percent": {"450 nm": 39, "550 nm": 49, "633 nm": 50, "650 nm": 50}, "permittivity_at_633_nm": {"ε1": -0.89, "ε2": 12}, "dip_in_reflectance": {"wavelength_nm": 400, "reflectance_percent": 36}, "interband_ε2": {"0.5 eV": 92, "0.75 eV": 50, "1 eV": 24, "1.25 eV": 20, "1.5 eV": 15, "2 eV": 12, "3 eV": 8.5, "5 eV": 6.4}, "plasmonic_quality_−ε1/ε2_at_633_nm": 0.07, "colour_CIELAB": {"L*": 75, "a*": -3, "b*": 9, "C*": 10}, "sunlight_absorbed_by_an_opaque_piece_percent": 42, "daylight_through_a_10_nm_film_percent": 34, "width_of_hyperbolic_range_eV": 0.0, "absorption_of_a_small_sphere_in_water_um2_per_um3": {"400 to 700 nm": 23, "700 to 1350 nm": 7.7}, "mean_interband_ε2_from_800_to_2500_nm": 36}, "ground_state": {"method": "r²SCAN", "program": "dft", "energy_above_hull_meV_per_atom": 33, "magnetic_order": "none"}, "notes_on_the_results": {"notes": ["The free electrons' plasma energy is 3.68 eV (4.1 across c and 2.6 along c). The plasmon is given for light polarised across c, where the crystal conducts best. That polarisation's ε₁ first rises through zero at 1.75 eV, but with an ε₂ of 11 that is too damped to count as a plasmon. The lowest zero that is sharp, or has little loss, is the plasmon at 12.79 eV.", "Up to 8 eV, the mean ε₂ of the transitions between bands has a local peak of 11 at 3.4 eV. For light polarised across c, the ε₂ of the transitions between bands is already over 1 at 0.3 eV, the lowest energy that is looked at, so no onset is given. A clear window, in which it stays under 1 just above the plasmon, is looked for only where the plasmon lies under 5 eV.", "At 633 nm, by axis, ε is 2.0 + 14i across c and −6.6 + 9.5i along c. Depending on the polarisation, it reflects 45% across c and 60% along c, a contrast of 15 points.", "Between 0.5 and 5 eV, a small sphere of it in water absorbs with its most prominent peak at 2.72 eV, where its cross-section for each volume is 31 μm² per μm³ and ε is −0.44 + 8.0i. By 5 eV that cross-section has risen further, to 64. The sphere's plasmon needs ε₁ near −3.5 and a small ε₂.", "From 4.84 eV to 6.38 eV, ε₁ is negative for one polarisation and positive for another, and that is the widest of several such stretches. But to count as hyperbolic it has to be larger in size than ε₂ in both, and no such range is 0.05 eV wide. Within that stretch it comes nearest at 5.40 eV, where ε is 1.1 + 6.0i across c and −1.7 + 6.3i along c."]}, "run_times": {"this_property": ["r²SCAN single point with independent-particle optics (10 atoms, 294 k-points, 147-point k-mesh for the optics, 178 bands, k·p interpolation between the k-points): 1.9 min on 4 vCPUs (AMD EPYC)."]}}